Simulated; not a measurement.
{"formula": "Sr5(PO4)3Cl", "space_group": "P6_3/m", "property": "electronic permittivity and Born charges", "method": {"name": "HSE06 perturbation theory, with the ions held, on the structure from r²SCAN", "program": "dft", "known_error": "In our tests of HSE06 on 19 crystals without moments, the electronic permittivity was typically 2% from the measured one, and at worst 35% too low."}, "notes": ["The indices and the reflectance, at normal incidence, hold well below the gap and above the vibrations, and the polarisability is by Clausius and Mossotti's relation. A single permittivity is a mean over directions, and the single index and the reflectance follow from the mean electronic permittivity. The principal indices are listed lowest first, and the birefringence is their spread.", "Tensors have x along a and y in the plane of a and b, and a Born tensor is that of the atom at its site's listed position, with a row for each direction of the field. An element's sites are numbered in the structure's order.", "The structure's stability wasn't tested in HSE06.", "The remaining notes are on the crystal's structure and ground state.", "The gap in r²SCAN is typically 20 to 30% too narrow, by our tests."], "structure": {"cell": {"a": 9.898, "c": 7.191}, "sites": [["Sr", "4f", "1/3", "2/3", 0.0012], ["Sr", "6h", 0.008, 0.2572, 0.25], ["P", "6h", 0.4073, 0.3721, 0.25], ["O", "6h", 0.1435, 0.6622, 0.25], ["O", "6h", 0.533, 0.1209, 0.25], ["O", "12i", 0.0894, 0.3561, 0.5763], ["Cl", "2b", 0, 0, 0]], "relaxed_in": "r²SCAN", "starting_structure": "a measured one from the Crystallography Open Database"}, "values": {"electronic_permittivity": 2.76, "refractive_index": 1.66, "principal_refractive_indices": [1.662, 1.662, 1.665], "birefringence": 0.003, "reflectance_below_the_gap": 0.062, "electronic_polarisability_Å3_per_formula_unit": 27.0, "electronic_permittivity_tensor": [[2.76, 0, 0], [0, 2.76, 0], [0, 0, 2.77]], "born_charges_e": [{"site": "Sr1", "mean": 2.5, "tensor": [[2.48, -0.06, 0], [0.06, 2.48, 0], [0, 0, 2.53]]}, {"site": "Sr2", "mean": 2.55, "tensor": [[2.55, -0.03, 0], [-0.06, 2.43, 0], [0, 0, 2.67]]}, {"site": "P", "mean": 3.32, "tensor": [[3.46, -0.1, 0], [-0.2, 3.31, 0], [0, 0, 3.2]]}, {"site": "O1", "mean": -1.81, "tensor": [[-2.53, -0.43, 0], [-0.43, -1.49, 0], [0, 0, -1.4]]}, {"site": "O2", "mean": -1.8, "tensor": [[-2.32, 0.33, 0], [0.35, -1.75, 0], [0, 0, -1.32]]}, {"site": "O3", "mean": -1.76, "tensor": [[-1.6, 0.14, 0.33], [0.18, -1.52, -0.32], [0.33, -0.29, -2.18]]}, {"site": "Cl", "mean": -1.21, "tensor": [[-1.1, 0.03, 0], [-0.03, -1.1, 0], [0, 0, -1.42]]}]}, "measured": ["Measured: refractive index 1.655 (hexagonal, at 589 nm, along c).", "Measured: refractive index 1.65 (at 589 nm, along c).", "Measured: refractive index 1.65 (hexagonal, at 589 nm, in the basal plane)."], "ground_state": {"method": "r²SCAN", "program": "dft", "energy_above_hull_meV_per_atom": 0, "magnetic_order": "none"}, "run_times": {"this_property": ["HSE06 single point (42 atoms, 2×2×2 k-mesh): 22 s on 16 vCPUs (Intel Xeon).", "HSE06 DFPT permittivity and Born charges with their ground state (42 atoms, 2×2×2 k-mesh, further k-points of its own for the field's response): 89 s on 32 vCPUs (Intel Xeon).", "Together these used 53 vCPU-minutes."]}}